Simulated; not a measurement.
{"formula": "SrMgF4", "space_group": "Cmc2_1", "property": "orbital make-up of the electronic states", "method": {"name": "r²SCAN, with Löwdin's projections of the states", "program": "our DFT code", "known_error": "In our tests on 61 crystals, our DFT code and VASP agreed within 0.05 eV on a centre and 1 point on a share nine times in ten, but another choice of orbitals often changes a share by 10 to 60% of itself, and typically moves a centre by 0.1 eV, or by 0.3 for an early metal's d and 0.7 for a metal's p."}, "notes": ["Our DFT code projects the states on free atoms' orbitals, made orthogonal by Löwdin's method, and our own script averages over energy, so counts and shares are approximate.", "A shell's centre is the mean energy of the middle 80% of its filled states, over all its element's atoms, and its marks are the means around their 10% and 90% points. Its count includes its share of the bonds, so a formally empty shell has one too.", "What a shell has below the lowest energy that is counted, as in the 2s bands of N, O and F, is left out, so its count can be short.", "Energies are from the valence-band top, and states are counted down to −12 eV. A shell may have gaps between its marks, so its centre is a mean and needn't be a level. Weight in a distant band can pull a mark far out, and the centre too.", "The shares of the highest filled and the lowest empty state are means over any states that are degenerate with them. Those within 0.3 eV can differ, since a flatter band nearby can outweigh that state.", "The empty d shell of Sr is projected on for the shares, and not for the counts.", "The d shell of Sr is wide enough to take in part of the neighbours' states, so its weight in the filled states can be too high.", "The remaining notes are on the crystal's structure and ground state.", "The gap of a halide in r²SCAN is typically 25 to 35% too narrow, by our tests."], "caution": "Some of these results are doubtful; see the notes after them.", "values": {"filled_shells": {"F 2p": {"electrons_per_atom": 5.8, "centre_eV": -1.14, "lower_mark_eV": -2.4, "upper_mark_eV": -0.2}}, "shares_within_0.3_eV_of_the_valence_band_top_percent": {"F 2p": 99, "Sr 4d": 1, "the rest": 1}, "shares_within_0.3_eV_of_the_conduction_band_bottom_percent": {"Sr 4d": 10, "F 2p": 2, "the rest": 87}, "shares_of_the_highest_filled_state_percent": {"F 2p": 99, "the rest": 1}, "shares_of_the_lowest_empty_state_percent": {"Sr 4d": 9, "F 2p": 1, "the rest": 90}}, "structure": {"cell": {"a": 3.943, "b": 14.401, "c": 5.61}, "sites": [["Sr", "4a", 0, 0.1578, 0], ["Mg", "4a", 0, 0.4156, 0.0533], ["F", "4a", 0, 0.0844, 0.5745], ["F", "4a", 0, 0.2983, 0.2458], ["F", "4a", 0, 0.3383, 0.7685], ["F", "4a", 0, 0.4658, 0.3891]], "relaxed_in": "r²SCAN", "starting_structure": "a measured one from the Crystallography Open Database"}, "ground_state": {"method": "r²SCAN", "program": "our DFT code", "energy_above_hull_meV_per_atom": 18, "magnetic_order": "none"}, "notes_on_the_results": {"notes": ["The rest of the states lies in shells that aren't named, such as most elements' outer s, or in no orbital, as between the atoms. At the conduction-band bottom it is so large that the named shells are a poor description. Most metals' empty p shells aren't projected on, so their neighbours' counts and shares take in part of that weight."]}, "run_times": {"this_property": ["Our DFT code, r²SCAN single point with density of states, 2 runs (12 atoms, 245 k-points, 2,250-point k-mesh for the density of states): 66 to 70 s each on 16 vCPUs (Intel Xeon).", "Of these, the runs added for the analysis of the shells used 19 vCPU-minutes.", "Of these, the runs added for the analysis of the band edges used 18 vCPU-minutes."]}}